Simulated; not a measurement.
{"series": "Reduction of M(VI) with only water's ligands, at a net charge of +1, to M(V), with no proton", "what_changes": "the element M", "about": "These values are gathered from the members' own records, and the series may have further members that aren't given here. A pair of members is compared in the methods that have both. The methods disagree on it if two put it in opposite orders, each by more than any stated margin, and it's otherwise too close to tell if one is within that margin. Signs are counted likewise. A percentage is null where the mean size is within the margin. Agreement between methods doesn't show that they're right.", "quantities": [{"quantity": "standard potential against the hydrogen electrode, in V, with 12 outer waters", "methods_and_checks": ["Single points in def2-TZVPD and SMD water, with any CCSD(T) in a local approximation (DLPNO) and near its basis limit, on B3LYP-D4's structures and vibrations of the lowest forms that a learned potential proposed, at 25 °C. Any CCSD(T) has ωB97M-V's outer waters. All methods share their arrangements, which scatter by about 6 kJ/mol a solute, so small differences between members may be chance. Against 76 potentials that were measured, or follow from measured constants, ωB97M-V's values with 12 outer waters were 0.20 V off on average (34% of their mean size), with a mean error of +0.12. The other methods' average misses were: PBE0-D3(BJ) 0.19, r²SCAN-D4 0.31, CCSD(T) 0.08 (on 12). Between like-charged cases that differ only in the ion or the ligand, the 104 changes were off by 35% of their measured mean size, and 96% of the 83 of 0.2 V or more had the right sign. Within one oxidation state, the 46 changes were off by 14% of their measured mean size, and 100% of the 35 of 0.2 V or more had the right sign. The check of ωB97M-V, whose marks were 0.3 V, 50% and 85%, was passed."], "members": [{"member": "Mo", "note": "[MoO₂(OH)(H₂O)₃]⁺ + e⁻ ⇌ [MoO(OH)₃(H₂O)] + H₂O.", "ωB97M-V": 0.16, "PBE0-D3(BJ)": 0.19, "r²SCAN-D4": -0.22}, {"member": "W", "note": "[WO₂(OH)(H₂O)₃]⁺ + e⁻ ⇌ [WO(OH)₃(H₂O)₂].", "ωB97M-V": -0.44, "PBE0-D3(BJ)": -0.53, "r²SCAN-D4": -0.78}], "agreement": {"margin": 0.05, "all methods": {"on_each_member's_sign": {"agree": 1, "disagree": 1}, "on_each_pair's_order": {"agree": 1, "disagree": 0}}, "PBE0-D3(BJ) against ωB97M-V": {"on_each_member's_sign": {"agree": 2, "disagree": 0}, "on_each_pair's_order": {"agree": 1, "disagree": 0}, "mean_difference": -0.03, "mean_absolute_difference_as_percent_of_the_mean_size": 20.0, "mean_absolute_difference_in_changes_between_members_as_percent_of_their_mean_size": 20.0}, "r²SCAN-D4 against ωB97M-V": {"on_each_member's_sign": {"agree": 1, "disagree": 1}, "on_each_pair's_order": {"agree": 1, "disagree": 0}, "mean_difference": -0.36, "mean_absolute_difference_as_percent_of_the_mean_size": 120.0, "mean_absolute_difference_in_changes_between_members_as_percent_of_their_mean_size": 6.7}}}, {"quantity": "standard potential against the hydrogen electrode, in V, with no outer waters", "methods_and_checks": ["Single points in def2-TZVPD and SMD water, with any CCSD(T) in a local approximation (DLPNO) and near its basis limit, on B3LYP-D4's structures and vibrations of the lowest forms that a learned potential proposed, at 25 °C. Each species' form was chosen by ωB97M-V, allowing for outer waters, and so needn't be its lowest without them, or in another method. Against 76 potentials that were measured, or follow from measured constants, ωB97M-V's values with no outer waters were 0.47 V off on average (83% of their mean size), with a mean error of +0.43. The other methods' average misses were: PBE0-D3(BJ) 0.36, r²SCAN-D4 0.27, LC-ωPBE-D3(BJ) 0.44, CCSD(T) 0.29 (on 12). Between like-charged cases that differ only in the ion or the ligand, the 104 changes were off by 29% of their measured mean size, and 99% of the 83 of 0.2 V or more had the right sign. Within one oxidation state, the 46 changes were off by 18% of their measured mean size, and 100% of the 35 of 0.2 V or more had the right sign. The check of ωB97M-V, whose marks were 0.3 V, 50% and 85%, was missed."], "members": [{"member": "Mo", "note": "[MoO₂(OH)(H₂O)₃]⁺ + e⁻ ⇌ [MoO(OH)₃(H₂O)] + H₂O.", "ωB97M-V": 0.59, "PBE0-D3(BJ)": 0.4, "r²SCAN-D4": 0.06, "LC-ωPBE-D3(BJ)": 0.55}, {"member": "W", "note": "[WO₂(OH)(H₂O)₃]⁺ + e⁻ ⇌ [WO(OH)₃(H₂O)₂].", "ωB97M-V": -0.08, "PBE0-D3(BJ)": -0.31, "r²SCAN-D4": -0.53, "LC-ωPBE-D3(BJ)": -0.15}], "agreement": {"margin": 0.05, "all methods": {"on_each_member's_sign": {"agree": 2, "disagree": 0}, "on_each_pair's_order": {"agree": 1, "disagree": 0}}, "PBE0-D3(BJ) against ωB97M-V": {"on_each_member's_sign": {"agree": 2, "disagree": 0}, "on_each_pair's_order": {"agree": 1, "disagree": 0}, "mean_difference": -0.21, "mean_absolute_difference_as_percent_of_the_mean_size": 62.7, "mean_absolute_difference_in_changes_between_members_as_percent_of_their_mean_size": 6.0}, "r²SCAN-D4 against ωB97M-V": {"on_each_member's_sign": {"agree": 2, "disagree": 0}, "on_each_pair's_order": {"agree": 1, "disagree": 0}, "mean_difference": -0.49, "mean_absolute_difference_as_percent_of_the_mean_size": 146.3, "mean_absolute_difference_in_changes_between_members_as_percent_of_their_mean_size": 11.9}, "LC-ωPBE-D3(BJ) against ωB97M-V": {"on_each_member's_sign": {"agree": 2, "disagree": 0}, "on_each_pair's_order": {"agree": 1, "disagree": 0}, "mean_difference": -0.055, "mean_absolute_difference_as_percent_of_the_mean_size": 16.4, "mean_absolute_difference_in_changes_between_members_as_percent_of_their_mean_size": 4.5}}}]}